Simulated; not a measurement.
{"material": "amorphous Si₀.₇Hf₀.₃O₂ on 4H-SiC", "family": "amorphous insulators on GaN and silicon carbide", "design": {"channel": "4H-SiC", "host": "Si", "guest": "Hf", "share": 0.3, "nitrogen": 0}, "what": "one cell of amorphous Si₀.₇Hf₀.₃O₂", "formula": "Hf11O74Si26", "method": "Quenched from the melt with the learned potential PET-MAD, which also gave the vibrations, and relaxed with its cell in r²SCAN (our DFT code). The gap with vibrations is from one snapshot, so its difference from the gap at rest is noisy. A gap is at Γ. It passes over one filled level for every 20 anions, and up to as many empty ones that are spread over fewer than ten atoms. The optical permittivity is from r²SCAN in VASP.", "check_against_measurements": {"summary": "Barriers for holes were compared with 18 photoemission values from three groups, mostly of simple oxides on GaN. A change of insulator within one group's values was 0.63 eV off, against 1.03 eV for predicting no change, but among the metal oxides alone it was hardly better than predicting no change. Barriers for electrons failed the same check (1.6 eV off, no better than no change), and oxynitrides, the interface's own dipole and the other properties are unchecked.", "properties": {"barrier for holes": {"bar": "missed, with an error in a change of 0.63 eV, where 0.5 was allowed and predicting no change gives 1.03", "least_change_taken_as_resolved": "0.65 eV"}}, "failed": {"barrier for electrons": "an error in a change of 1.63 eV, against a bar of 0.50 and 1.60 for predicting no change"}}, "known_limit": "Against 12 measured cases on GaN and SiC, ten of this method's conduction edges were within about 0.8 eV, as often high as low. MgO's was about 3 eV too low, and that of an oxide of Al and Ti 1.5 eV too high. So a change in the barrier for electrons between insulators was no better than predicting none.", "caveats": ["By our own rule, a cell is partly crystallised if its cations' strongest Bragg peak is over half a perfect crystal's. Glassy ones have 0.15 to 0.4 of it, and some lie between.", "The hybrid's gaps of these glasses can miss those of real films by about 2 eV either way. Silica's is 9.9 eV against a measured 8.9 (Afanas'ev and Stesmans, 2000), and MgO's barriers on GaN are 2.3 eV for holes and 0.1 for electrons, against a measured 1.2 and 2.8 (Supardan and colleagues, 2019)."], "quench_ps": 13.8, "partly_crystallised": false, "density_g_cm3": 3.711, "optical_permittivity_zz": 2.464, "gap_ev": {"r2scan": 5.159, "hse06": 6.268, "dielectric_dependent_pbe0": 8.341, "dielectric_dependent_pbe0_with_vibrations": 8.177}, "cations": {"Hf": {"anions_around": 5.091, "median_bond_angstrom": 2.006}, "Si": {"anions_around": 4.0, "median_bond_angstrom": 1.62}}, "largest_force_left_ev_angstrom": 0.044, "structure_from_learned_potential": {"lattice_angstrom": [[12.047, 0.0, 0.0], [0.0, 12.047, 0.0], [0.0, 0.0, 12.047]], "sites_fractional": [["Hf", 0.921, 0.1424, 0.1593], ["O", 0.9269, 0.0836, 0.7759], ["Si", 0.1526, 0.7306, 0.0699], ["O", 0.7505, 0.2793, 0.4295], ["O", 0.0088, 0.2748, 0.1883], ["Hf", 0.0968, 0.0158, 0.3619], ["Hf", 0.4993, 0.5721, 0.6804], ["O", 0.9454, 0.5081, 0.2045], ["O", 0.1285, 0.4768, 0.8476], ["O", 0.5803, 0.016, 0.1927], ["O", 0.6846, 0.2549, 0.8514], ["Si", 0.1945, 0.5119, 0.9578], ["Si", 0.4441, 0.4115, 0.9429], ["O", 0.7577, 0.7544, 0.634], ["O", 0.666, 0.5717, 0.7136], ["O", 0.9866, 0.9147, 0.6403], ["O", 0.3118, 0.2753, 0.5184], ["O", 0.4464, 0.6819, 0.78], ["O", 0.0177, 0.8809, 0.4171], ["Hf", 0.3131, 0.5242, 0.3316], ["O", 0.9286, 0.9489, 0.9485], ["O", 0.423, 0.4358, 0.6238], ["Hf", 0.3902, 0.9967, 0.2813], ["Si", 0.6988, 0.7434, 0.2901], ["O", 0.6338, 0.1594, 0.038], ["O", 0.1949, 0.5761, 0.6609], ["O", 0.4292, 0.2795, 0.9231], ["O", 0.9032, 0.1554, 0.9946], ["O", 0.4347, 0.6968, 0.0238], ["O", 0.6032, 0.6517, 0.318], ["Si", 0.7725, 0.6029, 0.9361], ["Si", 0.6492, 0.138, 0.9061], ["O", 0.7438, 0.0464, 0.8911], ["O", 0.681, 0.0354, 0.4291], ["O", 0.1436, 0.7731, 0.5676], ["Si", 0.7821, 0.6481, 0.7081], ["Si", 0.6376, 0.1388, 0.1691], ["O", 0.6477, 0.6454, 0.954], ["Si", 0.9593, 0.5056, 0.5739], ["O", 0.1415, 0.0075, 0.9886], ["O", 0.5043, 0.4288, 0.0633], ["O", 0.0417, 0.5874, 0.5059], ["Si", 0.8975, 0.0151, 0.6625], ["Hf", 0.8105, 0.1286, 0.4191], ["O", 0.1814, 0.1943, 0.3461], ["O", 0.8851, 0.4322, 0.4913], ["Hf", 0.1632, 0.3039, 0.2152], ["Si", 0.0337, 0.9425, 0.0311], ["Si", 0.8261, 0.5657, 0.1767], ["Si", 0.6867, 0.8645, 0.6731], ["O", 0.4955, 0.9214, 0.3877], ["Si", 0.3065, 0.2347, 0.3917], ["O", 0.5617, 0.8905, 0.0027], ["O", 0.725, 0.4752, 0.1875], ["Si", 0.6148, 0.9195, 0.445], ["Si", 0.3491, 0.3258, 0.6372], ["Si", 0.0731, 0.531, 0.1772], ["O", 0.374, 0.0461, 0.1228], ["Si", 0.074, 0.8876, 0.5408], ["O", 0.3943, 0.1424, 0.3597], ["O", 0.4884, 0.4819, 0.3398], ["O", 0.26, 0.7972, 0.1115], ["O", 0.5347, 0.1037, 0.8454], ["O", 0.1245, 0.4642, 0.0674], ["O", 0.9514, 0.1065, 0.3307], ["O", 0.006, 0.9979, 0.1528], ["O", 0.6693, 0.8128, 0.1785], ["O", 0.2373, 0.3596, 0.7042], ["O", 0.2284, 0.2413, 0.0857], ["O", 0.6766, 0.4835, 0.4456], ["O", 0.4536, 0.8395, 0.189], ["O", 0.1018, 0.6596, 0.1727], ["O", 0.8075, 0.6686, 0.2623], ["Si", 0.5704, 0.8915, 0.133], ["O", 0.8899, 0.0984, 0.5576], ["O", 0.3146, 0.3493, 0.3138], ["Si", 0.5739, 0.5641, 0.4153], ["O", 0.1488, 0.9994, 0.5176], ["O", 0.7756, 0.9634, 0.6807], ["O", 0.0563, 0.8113, 0.0332], ["O", 0.8761, 0.5746, 0.651], ["O", 0.8399, 0.6131, 0.0516], ["O", 0.7768, 0.4739, 0.8957], ["O", 0.7635, 0.1356, 0.2202], ["O", 0.4182, 0.2332, 0.7061], ["O", 0.2529, 0.6077, 0.4546], ["O", 0.5806, 0.2489, 0.2234], ["O", 0.8241, 0.6745, 0.8335], ["O", 0.5995, 0.8915, 0.5752], ["Hf", 0.5397, 0.7542, 0.9026], ["Si", 0.3786, 0.737, 0.1348], ["O", 0.2343, 0.9614, 0.295], ["O", 0.3538, 0.634, 0.2211], ["O", 0.5214, 0.4532, 0.836], ["O", 0.0352, 0.428, 0.6544], ["Si", 0.1499, 0.4603, 0.7163], ["O", 0.5157, 0.6183, 0.5207], ["Si", 0.757, 0.3895, 0.5035], ["Hf", 0.2698, 0.0996, 0.0164], ["Si", 0.159, 0.6418, 0.5467], ["Hf", 0.6816, 0.4009, 0.7885], ["O", 0.6243, 0.8352, 0.7855], ["O", 0.723, 0.3695, 0.6315], ["O", 0.3199, 0.1082, 0.8619], ["O", 0.7029, 0.8267, 0.3931], ["Hf", 0.5776, 0.409, 0.2048], ["O", 0.1545, 0.4735, 0.2704], ["O", 0.1886, 0.6449, 0.9724], ["Si", 0.877, 0.0631, 0.8995], ["Si", 0.4255, 0.1801, 0.8292], ["O", 0.3216, 0.4687, 0.9501]]}, "structure_after_r2scan": {"lattice_angstrom": [[12.107, -0.004, -0.067], [-0.004, 12.079, -0.064], [-0.067, -0.064, 11.867]], "sites_fractional": [["Hf", 0.922, 0.1456, 0.1633], ["O", 0.9314, 0.0793, 0.78], ["Si", 0.151, 0.7295, 0.0744], ["O", 0.7483, 0.2774, 0.4292], ["O", 0.0075, 0.2787, 0.1897], ["Hf", 0.0974, 0.0159, 0.3561], ["Hf", 0.5001, 0.5731, 0.6809], ["O", 0.9469, 0.5098, 0.2104], ["O", 0.1269, 0.4709, 0.8506], ["O", 0.5784, 0.0171, 0.1957], ["O", 0.686, 0.2577, 0.8555], ["Si", 0.194, 0.5097, 0.9611], ["Si", 0.4431, 0.4116, 0.9424], ["O", 0.7568, 0.752, 0.6323], ["O", 0.6665, 0.5719, 0.7149], ["O", 0.9884, 0.9139, 0.6368], ["O", 0.3076, 0.2836, 0.5092], ["O", 0.4464, 0.6834, 0.7796], ["O", 0.0193, 0.881, 0.4101], ["Hf", 0.3134, 0.5228, 0.3331], ["O", 0.925, 0.949, 0.9566], ["O", 0.4213, 0.4394, 0.6195], ["Hf", 0.3893, 0.997, 0.2806], ["Si", 0.6964, 0.7422, 0.2908], ["O", 0.6289, 0.1556, 0.037], ["O", 0.1896, 0.5784, 0.6662], ["O", 0.4268, 0.2804, 0.9183], ["O", 0.9024, 0.1563, 0.997], ["O", 0.4369, 0.6942, 0.026], ["O", 0.602, 0.6483, 0.3134], ["Si", 0.7741, 0.6052, 0.9388], ["Si", 0.6489, 0.1392, 0.9035], ["O", 0.7438, 0.0484, 0.8887], ["O", 0.6823, 0.0331, 0.4304], ["O", 0.1439, 0.7733, 0.5645], ["Si", 0.7824, 0.6471, 0.7079], ["Si", 0.6369, 0.1382, 0.1699], ["O", 0.6501, 0.6473, 0.9582], ["Si", 0.9589, 0.5058, 0.5717], ["O", 0.142, 0.999, 0.9805], ["O", 0.5055, 0.4275, 0.0644], ["O", 0.0411, 0.5869, 0.504], ["Si", 0.8999, 0.0123, 0.6637], ["Hf", 0.8094, 0.1279, 0.4205], ["O", 0.1838, 0.1941, 0.3354], ["O", 0.883, 0.4325, 0.4879], ["Hf", 0.1629, 0.3061, 0.2047], ["Si", 0.0355, 0.9422, 0.0337], ["Si", 0.8281, 0.5665, 0.1803], ["Si", 0.6894, 0.8622, 0.6757], ["O", 0.4934, 0.9245, 0.3914], ["Si", 0.3074, 0.237, 0.3819], ["O", 0.5575, 0.8927, 0.003], ["O", 0.7283, 0.4751, 0.1864], ["Si", 0.613, 0.9201, 0.4483], ["Si", 0.3475, 0.3297, 0.6316], ["Si", 0.0743, 0.5317, 0.1855], ["O", 0.3712, 0.0456, 0.1194], ["Si", 0.0754, 0.8877, 0.5364], ["O", 0.3965, 0.1445, 0.357], ["O", 0.4874, 0.4804, 0.3402], ["O", 0.2607, 0.7951, 0.1118], ["O", 0.5366, 0.1082, 0.8356], ["O", 0.1286, 0.462, 0.0749], ["O", 0.9511, 0.109, 0.3342], ["O", 0.0168, 0.0061, 0.1559], ["O", 0.6674, 0.8132, 0.1791], ["O", 0.2378, 0.3626, 0.7013], ["O", 0.219, 0.2353, 0.073], ["O", 0.6757, 0.4822, 0.4425], ["O", 0.4529, 0.8397, 0.1915], ["O", 0.1044, 0.6592, 0.1797], ["O", 0.8065, 0.6695, 0.2669], ["Si", 0.5682, 0.8921, 0.1353], ["O", 0.8876, 0.0984, 0.5613], ["O", 0.3173, 0.3483, 0.3003], ["Si", 0.5737, 0.564, 0.4142], ["O", 0.1485, 0.9998, 0.5151], ["O", 0.7806, 0.9583, 0.684], ["O", 0.0536, 0.811, 0.0429], ["O", 0.8771, 0.5747, 0.6509], ["O", 0.8441, 0.6156, 0.055], ["O", 0.7772, 0.4759, 0.8982], ["O", 0.7635, 0.1332, 0.2196], ["O", 0.4159, 0.235, 0.698], ["O", 0.2543, 0.6049, 0.4592], ["O", 0.5838, 0.2506, 0.2242], ["O", 0.8253, 0.6753, 0.8352], ["O", 0.5995, 0.8944, 0.5806], ["Hf", 0.5409, 0.7539, 0.9048], ["Si", 0.3787, 0.7355, 0.1366], ["O", 0.2359, 0.9596, 0.2944], ["O", 0.3524, 0.6341, 0.2242], ["O", 0.521, 0.4545, 0.8365], ["O", 0.0346, 0.4271, 0.6516], ["Si", 0.1482, 0.4599, 0.7167], ["O", 0.5193, 0.6215, 0.5208], ["Si", 0.7562, 0.3894, 0.5022], ["Hf", 0.2685, 0.0946, 0.0076], ["Si", 0.1578, 0.6413, 0.5479], ["Hf", 0.6812, 0.4021, 0.7908], ["O", 0.6301, 0.8315, 0.7899], ["O", 0.723, 0.3715, 0.6319], ["O", 0.3228, 0.1049, 0.8533], ["O", 0.697, 0.8239, 0.3972], ["Hf", 0.5816, 0.41, 0.2068], ["O", 0.1541, 0.4731, 0.2793], ["O", 0.1827, 0.6422, 0.9752], ["Si", 0.8763, 0.062, 0.9023], ["Si", 0.4251, 0.181, 0.822], ["O", 0.3215, 0.4695, 0.9532]]}, "run_times": ["r²SCAN and HSE06 on the channel's crystal in our DFT code (8 atoms): 8 s on 16 vCPUs (Intel Xeon).", "melt, quench and vibrations of the glass with PET-MAD, 6 runs (111 atoms): 2,100 to 2,562 s each on 4 vCPUs (AMD EPYC).", "r²SCAN relaxation of the glass in our DFT code, 6 runs (111 atoms): 136 to 384 s each on 16 vCPUs (AMD EPYC, Intel Xeon).", "levels of the glass in our DFT code, once with HSE06 and twice with dielectric-dependent PBE0, 6 runs (111 atoms): 381 to 595 s each on 16 vCPUs (AMD EPYC, Intel Xeon).", "melt and quench of the insulator on the channel with PET-MAD, 10 runs (282 atoms): 1,130 to 2,326 s each on 16 vCPUs (AMD EPYC).", "r²SCAN relaxation of the stack in our DFT code, 10 runs (378 atoms): 210 to 433 s each on 16 vCPUs (AMD EPYC, Intel Xeon)."]}